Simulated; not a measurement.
{"formula": "BaZnSn3", "space_group": "I4mm", "property": "plasma frequency and Fermi velocity", "method": {"name": "r²SCAN", "program": "The DFT code and BoltzTraP2 26.3.1", "known_error": "In our tests on 28 metals, its plasma frequencies missed the measured ones by 13% in the median and were mostly too high, most of all in the magnets Fe and FeSn, at 1.7 and 2.6 times the measured."}, "notes": ["BoltzTraP2 interpolated the bands from 330 irreducible k-points. The sums over the Fermi surface are at 300 K, without spin–orbit coupling. The plasma frequency is Drude's, unscreened. All electrons are taken to have one mean free path λ, which isn't calculated. Correlations that make electrons heavier are left out.", "The remaining notes are on the crystal's structure and ground state.", "r²SCAN puts grey tin, the reference for Sn, about 0.1 eV per atom too far below white tin, the metal (against the real difference in Mehl et al., arXiv:2010.07168). So a metal's formation energy can be about 0.1 eV too high for each Sn atom, as our fit to measured intermetallics also finds, with a wide scatter. That changes its energy above the hull only where elemental Sn is a competing phase."], "values": {"plasma_frequency_eV": 5.74, "rms_fermi_velocity_1e5_m_per_s": 10.5, "resistivity_times_mean_free_path_1e-16_ohm_m2": 16.8, "lowest_plasma_frequency_eV": 2.1, "highest_plasma_frequency_eV": 6.88, "resistivity_times_mean_free_path_along_best_axis_1e-16_ohm_m2": 12.0, "resistivity_times_mean_free_path_along_worst_axis_1e-16_ohm_m2": 85.8}, "structure": {"cell": {"a": 5.164, "c": 10.76}, "sites": [["Ba", "2a", 0, 0, 0], ["Zn", "2a", 0, 0, 0.3568], ["Sn", "2a", 0, 0, 0.6068], ["Sn", "4b", 0, 0.5, 0.2518]], "relaxed_in": "r²SCAN", "starting_structure": "a calculated one from the Alexandria database"}, "ground_state": {"method": "r²SCAN", "program": "dft", "energy_above_hull_meV_per_atom": 43, "magnetic_order": "none"}, "notes_on_the_results": {"notes": ["The plasma frequency is 6.88 eV in the ab plane and 2.10 along c, with a root mean square of 5.74. On their own k-mesh, these sums have 0.33 states per eV and atom at the Fermi level.", "The resistivity times λ is 12.0 × 10⁻¹⁶ Ω m² in the ab plane and 85.8 along c, with a harmonic mean of 16.8."]}, "run_times": {"this_property": ["r²SCAN single point with band energies, 2 runs (5 atoms, 400 k-points): 16 s (bands at 66 k-points) and 27 s (bands at 153 k-points) on 4 vCPUs (AMD EPYC).", "r²SCAN single point with band energies, 3 runs (5 atoms, 400 k-points): from 10 s (bands at 330 k-points) to 18 s (bands at 320 k-points) on 16 vCPUs (AMD EPYC), summing to 43 s.", "BoltzTraP2, band interpolation and Boltzmann transport, 3 runs (5 atoms, 4 bands): from 13 s (66 irreducible k-points) to 17 s (330 irreducible k-points) on 4 vCPUs (AMD EPYC), summing to 44 s.", "Together these used 17 vCPU-minutes."]}}